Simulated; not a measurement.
{"formula": "NaCoIO6", "space_group": "P312", "property": "magnetic ordering temperature, exchange couplings and magnons", "method": {"name": "r²SCAN fit to collinear orders' energies, with a classical Monte Carlo", "program": "The DFT code and UppASD 6.0.2", "known_error": "On insulators in our tests, it came within a quarter of the measured ordering temperature for 8 of 17, and was mostly too high."}, "notes": ["These values belong to the calculated collinear order, which may well not be the real one, and another order would have others.", "The couplings are from the energies of collinear orders, with the relaxed crystal held. 16 runs were made, in cells of up to 36 atoms. The k-meshes have 48 to 108 points. The order's distortion, which is averaged out of the structure, is left out of these runs too. It lowers the calculated order, so the model can understate that order's stability and its ordering temperature.", "The Curie–Weiss temperature is much rougher than an ordering temperature, and can have the wrong sign where couplings compete.", "With the same couplings, quantum spins S would have mean-field and Curie–Weiss temperatures (S + 1)/S times as large as these classical ones.", "The values leave out spin–orbit coupling.", "The remaining notes are on the crystal's structure and ground state.", "r²SCAN can choose the wrong magnetic order, or give one to a crystal that really has none."], "caution": "Some of these results are doubtful; see the notes after them.", "structure": {"cell": {"a": 4.952, "c": 5.182}, "sites": [["Na", "1a", 0, 0, 0], ["Co", "1d", "1/3", "2/3", 0.5], ["I", "1f", "2/3", "1/3", 0.5], ["O", "6l", 0.0039, 0.3769, 0.7031]], "relaxed_in": "r²SCAN", "starting_structure": "a calculated one from the Alexandria database"}, "values": {"curie_temperature_K": null}, "ground_state": {"method": "r²SCAN", "program": "dft", "energy_above_hull_meV_per_atom": 16, "magnetic_order": "ferromagnetic", "kind_of_order_is_decided_in_this_method": false}, "notes_on_the_results": {"notes": ["Those differ slightly, which adds to the error of any difference between the runs, and can by itself fail a check.", "The fit is too poor for any of the figures below to be given as a value. Such a misfit comes from couplings of more than two spins, from orbitals that are filled differently in different orders, or from longer couplings than could be fitted.", "They are fitted to E = −Σ J e·e over pairs of unit vectors, so a positive J favours parallel spins. There are 5 couplings, out to 8.6 Å, which take in those of longer bonds. Of the couplings, 3 are too small to tell from none, and taken as none. The fit misses the energies by 1.3 meV per spin, where those energies span 9.8 meV per spin. The spins are Co 1.0 μB, by the orders' net moments.", "The chief couplings in meV, each with the first atom's number of such neighbours: Co–Co −2.40 (6 at 4.95 Å), +1.95 (6 at 8.58 Å).", "All of one atom's couplings add up to: Co −2.70 meV.", "Cooled in UppASD, the model ends in a spiral or canted state, 11 meV per spin below this order. In that state the Co–Co pairs at 4.95 Å that are parallel in this order have a mean cosine of −0.50.", "In a classical Monte Carlo (UppASD) the cooled state orders at 38 K, against 73 K in mean field. That state isn't the collinear order that was calculated. In one direction its order has next to no stiffness, since its layers or chains are hardly coupled or since couplings cancel, and a lone layer or chain of such spins never quite orders. So the Monte Carlo's figure is only an estimate: the temperature at which the order spreads across the finite sample that was simulated, or across one of its layers. Whether and where the real crystal orders would depend on its anisotropy and on quantum fluctuations, which are left out. The Curie–Weiss temperature is −10 K for these classical spins.", "The remaining notes are on the crystal's structure and ground state.", "The magnetic order is undecided, since the lowest states are too close to rank with confidence.", "The gap depends on the order: in r²SCAN and on the same k-points, another state, with opposed spins and no net moment, has a gap that is 0.12 eV wider.", "A distortion to a lower symmetry strains the crystal by up to 0.6% and shifts atoms by up to 0.06 Å, which is averaged out in the structure that is given.", "Without a U, the gap in r²SCAN of a compound with moments on an open d shell can be several times too narrow."]}, "run_times": {"this_property": ["r²SCAN single point, 14 runs (spin-polarised): from 13 s (18 atoms, 96 k-points) to 97 s (36 atoms, 60 k-points) on 16 vCPUs (Intel Xeon), summing to 8.7 min.", "r²SCAN single point, 2 runs (18 atoms, 108 k-points, spin-polarised): 53 to 77 s each on 4 vCPUs (Intel Xeon).", "UppASD, classical Heisenberg Monte Carlo temperature scan with the model's ground state (4 spins and 24 couplings per cell, supercells of some thousands of spins): 69 s on 16 vCPUs (Intel Xeon).", "Together these used 2.8 vCPU-hours."]}}